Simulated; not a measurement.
{"formula": "Ba2NiOsO6", "space_group": "P-3m1", "property": "magnetic ordering temperature, exchange couplings and magnons", "method": {"name": "r²SCAN linear response, with a classical Monte Carlo", "program": "The DFT code and UppASD 6.0.2"}, "notes": ["These values belong to the calculated collinear order, which may well not be the real one, and another order would have others.", "The spins are turned slightly, with all the electrons free to relax, and the energy is mapped on E = −Σ J e·e over pairs of unit vectors, so a positive J favours parallel spins.", "The response leaves out the U with which the crystal was relaxed.", "The model leaves out anisotropy, which can hold a collinear order against a small gain.", "The Curie–Weiss temperature is much rougher than an ordering temperature, and can have the wrong sign where couplings compete.", "A coupling's neighbours are the number of such pairs that an atom of its first site has, on average.", "An element's sites are numbered as they come in the structure.", "The values leave out spin–orbit coupling.", "The remaining notes are on the crystal's structure and ground state.", "The magnetic orders were compared without spin–orbit coupling, which is strong on Os, and can change which is lowest.", "r²SCAN+U can choose the wrong magnetic order, or give one to a crystal that really has none."], "caution": "Some of these results are doubtful; see the notes after them.", "values": {"curie_temperature_K": null, "mean_field_temperature_K": null, "curie_weiss_temperature_K": 151, "model_keeps_the_order": false, "magnon_bandwidth_meV": null, "mean_spins_with_what_they_induce_μB": {"Ni1": 2.04, "Ni2": 1.96, "Os1": 1.76, "Os2": 2.02}, "chief_couplings": [{"pair": "Ni2–Os2", "distance_Å": 2.68, "neighbours": 1, "spins": "opposed", "J_meV": -11.5}, {"pair": "Ni2–Os1", "distance_Å": 3.94, "neighbours": 3, "spins": "parallel", "J_meV": 6.2}, {"pair": "Ni1–Os2", "distance_Å": 4.0, "neighbours": 6, "spins": "parallel", "J_meV": 11.1}, {"pair": "Os2–Os2", "distance_Å": 5.56, "neighbours": 3, "spins": "parallel", "J_meV": 4.2}, {"pair": "Os2–Os2", "distance_Å": 5.74, "neighbours": 6, "spins": "parallel", "J_meV": 1.9}, {"pair": "Os1–Os2", "distance_Å": 5.85, "neighbours": 6, "spins": "opposed", "J_meV": 2.3}, {"pair": "Ni2–Ni2", "distance_Å": 7.89, "neighbours": 3, "spins": "parallel", "J_meV": -5.0}]}, "structure": {"cell": {"a": 5.742, "c": 14.095}, "sites": [["Ba", "2c", 0, 0, 0.2489], ["Ba", "2d", "1/3", "2/3", 0.0901], ["Ba", "2d", "1/3", "2/3", 0.4032], ["Ni", "1a", 0, 0, 0], ["Ni", "2d", "1/3", "2/3", 0.6516], ["Os", "1b", 0, 0, 0.5], ["Os", "2d", "1/3", "2/3", 0.8417], ["O", "6i", 0.1588, 0.8412, 0.5772], ["O", "6i", 0.1722, 0.8278, 0.9166], ["O", "6i", 0.5145, 0.4855, 0.2449]], "relaxed_in": "r²SCAN+U (U = 2.4 eV on Ni)", "starting_structure": "a measured one from the Crystallography Open Database"}, "ground_state": {"method": "r²SCAN+U", "program": "dft", "energy_above_hull_meV_per_atom": 0, "magnetic_order": "ferrimagnetic", "kind_of_order_is_decided_in_this_method": false}, "notes_on_the_results": {"notes": ["An oxide or a halide without a gap is often a false metal, whose couplings can be far from the real crystal's.", "In this calculation it is a metal. The moments on O1 (0.13 μB) and O2 (0.16 μB) count as induced, and not as spins. Induced moments are by Hirshfeld's partitioning.", "All of one atom's couplings add up to: Ni1 +59.6, Ni2 +7.85, Os1 +48.9, Os2 +72.1 meV. In such a sum each counts as positive where it favours this order. The model fades them out between 12 and 24 Å, and each sum is of the faded ones, though the chief couplings are given whole. Couplings that aren't listed change these sums markedly. In the model, parallel spins lie 2.7 meV per spin above this order, with the structure held.", "Cooled in UppASD, the model ends in a spiral or canted state, 3.1 meV per spin below this order. That gain is 12.0% of the cooled state's energy. In that state the Ni2–Os1 pairs at 3.94 Å that are parallel in this order have a mean cosine of +0.37, and the Ni2–Ni2 pairs at 7.89 Å that are parallel in this order have a mean cosine of −0.72.", "In a classical Monte Carlo (UppASD) the cooled state orders at 161 K, against 259 K in mean field. Since that state isn't the collinear order that was calculated, neither of its temperatures is given as a value. Couplings from small turns may not hold so far from the calculated order, so they suggest only that turning some spins would lower it. In a ferrimagnet the Curie–Weiss temperature describes only the susceptibility far above the transition, and says little about the transition itself.", "The response is on a k-mesh of 243 points, with a smearing of 0.1 eV.", "A metal's distant couplings converge slowly. In our test on 142 metals of up to 16 atoms, by the force theorem, a k-mesh 1.5 times as fine, with the couplings faded out by 36 Å, changed the mean-field temperature by a median 1%. It changed those stiffnesses and magnon speeds that we would give as values by a median 3%, and one in ten by over 14%, and it reversed the order's stability against small turns in 9 of the metals.", "The remaining notes are on the crystal's structure and ground state.", "The magnetic order is undecided, since the lowest states are too close to rank with confidence.", "The Os ions lie on a symmetry axis and, by a rough count from the net moment, may have their d level partly filled. Uniform strains that split it led to no clearly lower state, but no run started from a Jahn–Teller distortion that alternates from ion to ion. So r²SCAN+U could have missed a gap that needs such a distortion, or an order of the orbitals or charges.", "The ground state's Fermi level lies about 0.2 eV below a gap of about 0.5 eV, with 3 holes between them for every 30 atoms.", "The crystal comes out as a metal with its U, which suits insulators: a U favours moments, and an order of charges or orbitals that would open a gap can be missed."]}, "run_times": {"this_property": ["r²SCAN single point (30 atoms, 50 k-points, spin-polarised, light settings): 20 s on 16 vCPUs (AMD EPYC).", "r²SCAN single point with exchange couplings (30 atoms, 243 k-points, spin-polarised): 9.4 min on 16 vCPUs (Intel Xeon).", "UppASD, classical Heisenberg Monte Carlo temperature scan with the model's ground state (6 spins and 2,563 couplings per cell, supercells of some thousands of spins): 7.9 min on 2 vCPUs (AMD EPYC).", "Together these used 2.9 vCPU-hours."]}}